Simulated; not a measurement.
{"material": "amorphous TiO₂", "defect": "As in place of Ti", "method": "These results are calculated by density functional theory, in the hybrid HSE06 unless a key names another functional. The film is modelled by 6 periodic cells, with no surface, which were chosen from 8 for a low energy and a wide gap. First the learned potential PET-MAD-S 1.6 quenched them from the melt at about 50 K/ps, with springs to keep hot anions from pairing. r²SCAN then aged each by keeping whichever of over 100 local disturbances lowered it, and r²SCAN+rVV10 relaxed it to zero stress. Plain r²SCAN then relaxed its atoms once more. Each site is a random Ti atom of a cell. The film only relaxes about the defect, and isn't melted or annealed with it, so an impurity that was there during growth may be bonded otherwise. Our plane-wave PAW DFT code relaxed each charge at fixed volume and spin, first in r²SCAN (500 eV) from distorted starts and from the neighbouring charges' structures, and then in HSE06 (450 eV) from the best of those, at Γ. Spin–orbit coupling and zero-point motion are left out. Charged cells have Kumagai and Oba's correction, and vertical levels that of Gake et al., both in our own code, with the film's dielectric constants from perturbation theory in r²SCAN, at Γ in one to three of its cells.", "known_error": "In our tests, mostly on vacancies, H and main-group guests in oxides and nitrides, a site's thermodynamic level in HSE06 moved by 0.05 eV in VASP at the same structures (root mean square), by 0.2 in a cell four times as large, and by 0.2 with 60% more starts, which moved a mean of six sites by 0.1. Most hardly moved, and a few by 1 eV or more. Those starts moved HSE06's vertical levels by 0.4 eV, and formation energies in both HSE06 and r²SCAN by 0.2, apart from two sites in Si₃N₄. Where we compared them, HSE06's gaps of such cells lay from about 1.5 eV under measured ones (SiO₂ and AlN) to about 1 over (Nb₂O₅), so whether a level near an edge is in a real film's gap isn't settled.", "check_against_measurements": "In HSE06, eleven vertical levels in amorphous oxides were 0.9 eV from measured absorption, photoemission and detrapping energies (root mean square), which misses our bar of 0.6, though an absorption also has the attraction that these leave out. The error in a change was 1.2 eV, against 2.1 for predicting none. HSE06's thermodynamic levels in two silicate glasses failed against redox potentials in melts: under 80% of pairs were in order, and changes were worse than predicting none. A melt compensates each charge and these cells don't, and the errors follow the defect's charge, by about 1 eV for each unit.", "definitions": "A level is the Fermi level at which two relaxed charges are equal in energy, whatever barrier lies between them. A vertical level keeps the atoms of its first charge, and has no attraction between electron and hole. Each method's edges are its own highest filled and lowest empty levels of the same cell with nothing added. They can be tail states, and they and the film's own traps can lie on the miscoordinated atoms that a fast quench leaves. U is the level at which a charge gains an electron less that at which it loses one. It is given only at sites where every carrier is on or beside the defect, and the spin on the As changes in both steps with no bond between anions made or broken, so its mean needn't be the difference of the mean levels. A carrier counts as spread if under about half of it lies in a sphere of 15 atoms' volume. So small a cell can't hold a shallow, hydrogen-like state. A state with no unpaired electron is spin-restricted. Each method has its own state of each charge, which is the lowest that it found, except that one with a spread carrier has to be 0.7 eV lower to count, and one with a carrier trapped elsewhere 0.5 eV. Charges that weren't tried can be lower, as the film itself can trap further carriers. A bond is any contact within 0.45 Å of the covalent radii's sum that no third atom bridges at over 80°. Formation energies have the Fermi level at the method's own valence edge, and exchange atoms with black As and ω-Ti. They leave out what the glass itself gained, where undoing the defect shows a gain. If the As held all the change, its formal valence would be the charge plus 4. An atom's spin or share is that in its Voronoi cell.", "charges_tried": ["+1", "0", "−1"], "site": "5 of 6", "place_angstrom": [5.35, 7.99, 10.91], "bonds_of_the_Ti_that_was_there_in_r2scan": "O at 1.84, O at 1.90, O at 1.93, O at 1.93, O at 1.95, O at 2.21 Å", "the_host_cells_atoms_by_number_of_bonds_in_r2scan": {"O": {"2": 16, "3": 49, "4": 7}, "Ti": {"5": 12, "6": 21, "7": 3}}, "structure_before_relaxing_made_from_the_r2scan_host": {"lattice_angstrom": [[10.598, 0.088, -0.123], [0.089, 10.547, -0.091], [-0.128, -0.089, 11.126]], "positions_angstrom": {"O1": [3.13, 9.48, 5.54], "O2": [3.75, 8.34, 9.42], "O3": [0.63, 1.91, 8.08], "O4": [7.34, 2.26, 3.4], "O5": [7.53, 2.37, 9.15], "O6": [6.27, 10.16, 5.37], "O7": [8.81, 9.53, 0.02], "O8": [8.12, 7.13, 4.63], "O9": [8.92, 0.26, 5.01], "O10": [9.63, 1.46, 10.42], "O11": [5.44, 4.07, 9.72], "O12": [1.95, 5.38, 2.14], "O13": [6.67, 7.08, 6.96], "O14": [5.39, 8.2, 3.67], "O15": [3.64, 4.04, 0.66], "O16": [0.79, 0.66, 3.8], "O17": [9.02, 5.43, 6.49], "O18": [6.1, 1.52, 6.97], "O19": [10.34, 7.64, 5.94], "O20": [7.91, 5.31, 10.35], "O21": [2.17, 3.1, 3.22], "O22": [5.11, 6.12, 11.08], "O23": [2.23, 6.89, 5.01], "O24": [5.13, 3.42, 3.04], "O25": [3.52, 4.98, 4.67], "O26": [7.21, 5.79, 2.03], "O27": [8.35, 9.03, 6.47], "O28": [0.64, 10.0, 6.58], "O29": [6.01, 10.56, 2.42], "O30": [3.5, 0.93, 7.66], "O31": [9.66, 4.08, 8.82], "O32": [0.9, 4.98, 6.38], "O33": [2.56, 6.31, 10.87], "O34": [4.18, 6.16, 2.51], "O35": [1.37, 2.35, 0.89], "O36": [4.38, 1.67, 1.07], "O37": [5.25, 1.43, 9.38], "O38": [9.12, 7.21, 8.45], "O39": [0.69, 5.95, 9.11], "O40": [3.6, 5.98, 8.48], "O41": [7.16, 1.04, 0.64], "O42": [3.0, 0.09, 2.86], "O43": [9.89, 7.13, 0.0], "O44": [0.43, 8.78, 4.14], "O45": [6.05, 5.76, 4.3], "O46": [0.76, 10.27, 1.14], "O47": [2.78, 3.23, 9.5], "O48": [1.81, 7.35, 7.38], "O49": [5.58, 9.85, 10.35], "O50": [8.08, 4.43, 4.51], "O51": [7.53, 10.13, 8.44], "O52": [6.28, 7.63, 9.26], "O53": [3.29, 3.84, 7.0], "O54": [4.33, 6.8, 6.23], "O55": [10.52, 4.6, 0.42], "O56": [8.95, 1.49, 7.19], "O57": [2.75, 0.55, 10.2], "O58": [6.61, 8.27, 1.22], "O59": [4.0, 8.55, 0.94], "O60": [9.91, 2.73, 2.27], "O61": [2.97, 8.24, 3.13], "O62": [1.12, 8.0, 1.58], "O63": [0.93, 8.61, 9.83], "O64": [8.27, 8.79, 3.0], "O65": [1.73, 1.91, 5.9], "O66": [6.5, 4.29, 7.0], "O67": [9.08, 0.44, 2.24], "O68": [4.9, 9.3, 7.54], "O69": [9.97, 2.68, 5.0], "O70": [6.81, 3.5, 1.24], "O71": [4.1, 1.34, 4.84], "O72": [-0.13, 4.94, 3.57], "Ti73": [7.53, 0.26, 6.55], "Ti74": [-0.62, 4.42, 5.19], "Ti75": [2.81, 5.58, 6.51], "Ti76": [0.62, 4.04, 2.14], "Ti77": [2.39, 1.54, 4.17], "Ti78": [2.83, 2.16, 11.14], "Ti79": [10.36, 1.41, 0.96], "Ti80": [6.63, 4.93, 0.08], "Ti81": [4.56, 0.14, 6.1], "Ti82": [7.0, 7.32, 3.13], "Ti83": [5.91, 1.85, 1.92], "Ti84": [4.88, 7.5, 7.9], "Ti85": [9.0, 1.65, 3.63], "Ti86": [9.2, 8.66, 4.8], "Ti87": [9.77, 5.48, 10.18], "Ti88": [9.52, 2.36, 8.8], "Ti89": [4.16, 10.36, 9.14], "Ti90": [2.43, 2.4, 7.66], "Ti91": [1.58, 8.54, 5.8], "Ti92": [3.72, 4.79, 10.17], "Ti93": [6.8, 0.66, 9.95], "Ti94": [6.84, 4.29, 3.14], "Ti95": [7.78, 9.87, 1.47], "Ti96": [1.46, 9.57, 2.8], "Ti97": [2.67, 6.98, 1.54], "Ti98": [10.57, 8.75, 0.02], "Ti99": [10.46, 6.39, 7.28], "Ti100": [7.19, 5.58, 5.88], "Ti101": [4.5, 9.42, 2.48], "Ti102": [0.01, 1.09, 6.36], "Ti103": [2.07, 7.3, 9.3], "Ti104": [7.72, 8.19, 8.07], "Ti105": [3.97, 6.92, 4.31], "Ti106": [6.11, 2.94, 8.19], "Ti107": [3.55, 4.41, 2.94], "As108": [5.35, 7.99, 10.91]}}, "gap_in_hse06_ev": 4.22, "gap_in_r2scan_ev": 2.98, "levels": [{"charges": "+1/0", "above_valence_edge_in_hse06_ev": 3.78, "below_conduction_edge_in_hse06_ev": 0.44, "above_valence_edge_in_r2scan_ev": 2.86}, {"charges": "0/−1", "above_valence_edge_in_hse06_ev": 2.54, "below_conduction_edge_in_hse06_ev": 1.67, "above_valence_edge_in_r2scan_ev": 1.94}, {"charges": "+1/−1", "above_valence_edge_in_hse06_ev": 3.16, "below_conduction_edge_in_hse06_ev": 1.06, "above_valence_edge_in_r2scan_ev": 2.4}], "vertical_levels": [{"from_charge": "0", "to_charge": "+1", "above_valence_edge_in_hse06_ev": 2.34, "below_conduction_edge_in_hse06_ev": 1.88}, {"from_charge": "0", "to_charge": "−1", "above_valence_edge_in_hse06_ev": 3.96, "below_conduction_edge_in_hse06_ev": 0.25}, {"from_charge": "−1", "to_charge": "0", "above_valence_edge_in_hse06_ev": 1.05, "below_conduction_edge_in_hse06_ev": 3.17}], "u_by_charge_in_hse06_ev": {"0": -1.24}, "states_in_hse06": [{"charge": "+1", "unpaired_electrons": 0, "lowest_of_the_charges_tried_at_fermi_levels": "below 3.16 eV", "formation_energy_in_r2scan_ev": 4.46, "correction_included_in_hse06_ev": 0.02, "bonds_of_the_added_As": "O at 1.79, O at 1.80, O at 1.81, O at 1.82, O at 1.83, O at 1.93 Å", "unpaired_electrons_tried_in_either_method": [0], "starts": {"HSE06": 1, "r²SCAN": 8}, "largest_force_ev_per_angstrom": 0.025, "relaxed_positions_of_atoms_that_moved_over_0.15_angstrom": {"O2": [3.85, 8.26, 9.56], "O6": [6.16, 10.16, 5.57], "O18": [6.33, 1.73, 6.98], "O22": [5.12, 6.28, 11.07], "O58": [6.63, 8.3, 1.02], "O68": [4.69, 9.24, 7.58], "Ti81": [4.34, 0.0, 6.09]}}, {"charge": "0", "unpaired_electrons": 1, "carriers": "on or beside the defect", "formation_energy_in_r2scan_ev": 7.32, "bonds_of_the_added_As": "O at 1.75, O at 1.88, O at 1.89, O at 1.93, O at 1.93 Å", "atoms_with_most_spin": [{"atom": "As108", "spin": 0.3}, {"atom": "O52", "spin": 0.1, "from_the_added_atom_angstrom": 1.9, "bonds": "As at 1.88, Ti at 1.98, Ti at 2.00 Å"}, {"atom": "O59", "spin": 0.1, "from_the_added_atom_angstrom": 1.9, "bonds": "Ti at 1.84, As at 1.93, Ti at 2.15 Å"}], "other_minima": [{"uncorrected_energy_over_this_in_hse06_ev": -0.2, "unpaired_electrons": 1, "carriers": "some trapped elsewhere in the film"}], "unpaired_electrons_tried_in_either_method": [1], "starts": {"HSE06": 2, "r²SCAN": 9}, "largest_force_ev_per_angstrom": 0.015, "relaxed_positions_of_atoms_that_moved_over_0.15_angstrom": {"O2": [3.55, 8.48, 9.13], "O58": [6.71, 8.24, 1.06], "O68": [5.04, 9.33, 7.48]}}, {"charge": "−1", "unpaired_electrons": 0, "carriers": "on or beside the defect", "lowest_of_the_charges_tried_at_fermi_levels": "above 3.16 eV", "formation_energy_in_r2scan_ev": 9.26, "correction_included_in_hse06_ev": 0.02, "bonds_of_the_added_As": "O at 1.82, O at 1.82, O at 1.86, O at 2.28 Å", "other_minima": [{"uncorrected_energy_over_this_in_hse06_ev": 1.07, "unpaired_electrons": 2, "carriers": "some trapped elsewhere in the film"}], "unpaired_electrons_tried_in_either_method": [0, 2], "starts": {"HSE06": 2, "r²SCAN": 20}, "largest_force_ev_per_angstrom": 0.038, "relaxed_positions_of_atoms_that_moved_over_0.15_angstrom": {"O2": [3.57, 8.46, 9.14], "O11": [5.32, 3.87, 9.44], "O13": [6.7, 7.05, 6.81], "O15": [3.44, 4.01, 0.62], "O22": [5.18, 5.55, 11.14], "O26": [7.42, 5.85, 2.18], "O33": [2.69, 6.42, 10.89], "O37": [5.32, 1.28, 9.32], "O52": [6.28, 7.56, 9.07], "O59": [4.03, 8.69, 1.04], "O68": [5.05, 9.34, 7.48], "Ti80": [6.65, 4.51, -0.31], "Ti101": [4.53, 9.48, 2.62], "Ti106": [6.18, 2.87, 8.06], "As108": [5.3, 8.07, 11.06]}}]}